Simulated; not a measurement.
{"formula": "Ba6Ag2Zn", "space_group": "Immm", "property": "relaxed structure and formation energy", "method": {"name": "r²SCAN", "program": "dft", "known_error": "On alloys and other crystals with few anions or none in our tests, it missed measured formation enthalpies by 0.05 eV per atom and volumes by 1.5% on average. Its competing phases and elements may have used any of our builds. Put on one zero, their energies agreed within 0.13 meV per atom in nine of ten, but about one magnetic run in fifty ended in another state."}, "notes": ["The hull is built from a list of measured and predicted phases of these elements, in the same method. Most of those were relaxed by a learned potential and then loosely by DFT, which in a few left the potential's cell as it was.", "In our tests the cohesive energies of 22 transition metals missed by 0.4 eV per atom on average, and a compound carries its elements' errors in proportion.", "The states at the Fermi level are averaged over about 0.1 eV.", "A label such as Ba1 counts that element's sites, in the structure's order.", "The formation energy is relative to bcc Ba, fcc Ag and hcp Zn.", "r²SCAN can give a metal moments that are too large, or that the real one lacks, and can choose the wrong order."], "caution": "Some of these results are doubtful; see the notes after them.", "structure": {"cell": {"a": 11.085, "b": 11.837, "c": 12.004}, "sites": [["Ba", "8l", 0, 0.3236, 0.2495], ["Ba", "8m", 0.1872, 0, 0.1619], ["Ba", "8n", 0.2702, 0.333, 0], ["Ag", "4g", 0, 0.1747, 0], ["Ag", "4i", 0, 0, 0.3829], ["Zn", "2b", 0, 0.5, 0.5], ["Zn", "2d", 0.5, 0, 0.5]], "relaxed_in": "r²SCAN", "before_relaxation": {"source": "a guess, made by putting other elements into a known structure and scaling its cell", "space_group": "Immm", "cell": {"a": 11.136, "b": 11.656, "c": 12.077}, "sites": [["Ba", "8l", 0, 0.3147, 0.2494], ["Ba", "8m", 0.1929, 0, 0.1677], ["Ba", "8n", 0.2695, 0.3276, 0], ["Ag", "4g", 0, 0.1643, 0], ["Ag", "4i", 0, 0, 0.3827], ["Zn", "2b", 0, 0.5, 0.5], ["Zn", "2d", 0.5, 0, 0.5]]}}, "values": {"formation_energy_eV_per_atom": -0.139, "energy_above_hull_meV_per_atom": 29, "cohesive_energy_eV_per_atom": 2.3, "band_gap_eV": 0.0, "states_at_fermi_level_per_eV_per_atom": 0.62, "unenhanced_sommerfeld_coefficient_mJ_per_K2_per_mol_of_atoms": 1.47, "density_g_per_cm3": 4.66, "volume_Å3_per_atom": 43.75, "magnetic_order": "ferromagnetic", "kind_of_order_is_decided_in_this_method": false, "net_moment_μB_per_formula_unit": 0.12, "dimensions_of_bonding": 3, "is_polar": false, "nearest_neighbours_Å": {"Ag–Ag": 2.81, "Ba–Ag": 3.37, "Ba–Zn": 3.59}, "neighbours": {"Ba1": "2 Ag at 3.48 and 4.15 Å, 2 Zn at 3.65 and 3.66 Å and 9 Ba at 4.18 to 4.48 Å", "Ba2": "3 Ag (1 at 3.37 and 2 at 3.52 Å), 10 Ba at 3.89 to 4.54 Å and 1 Zn at 3.97 Å", "Ba3": "3 Ag (2 at 3.52 and 1 at 3.53 Å), 1 Zn at 3.59 Å and 9 Ba at 3.95 to 4.54 Å", "Ag1": "8 Ba (2 at 3.48, 4 at 3.52 and 2 at 3.53 Å)", "Ag2": "1 Ag at 2.81 Å and 8 Ba (2 at 3.37, 4 at 3.52 and 2 at 4.15 Å)", "Zn1": "8 Ba (4 at 3.66 and 4 at 3.97 Å)", "Zn2": "8 Ba (4 at 3.59 and 4 at 3.65 Å)"}, "shortest_distances_of_other_pairs_Å": {"Ag–Zn": 3.85}, "lowest_mixture_of_other_formulas": [{"formula": "BaAg", "space_group": "Pnma", "share_of_atoms": 0.444, "formation_energy_eV_per_atom": -0.267, "structure_is_from": "the Materials Project"}, {"formula": "Ba2Zn", "space_group": "I4/mmm", "share_of_atoms": 0.333, "formation_energy_eV_per_atom": -0.149, "structure_is_from": "the Materials Project"}, {"formula": "Ba", "share_of_atoms": 0.222}], "energy_above_that_mixture_meV_per_atom": 29}, "notes_on_the_results": {"notes": ["DFT reaches this structure both by itself and after a learned potential has taken the relaxation's first steps. No distortion of lower symmetry was looked for, except any that an order of spins or orbitals brings, so the crystal may be unstable against one.", "A rougher run with slight opposed spins ended close enough in energy to parallel spins that those may not be the lowest, so the kind of order isn't decided.", "Another structure of this formula, one from Alexandria in space group Fmmm, lies 24 meV per atom below the crystal. That structure has a formation energy of −0.164 eV per atom and 43.8 Å³ per atom, and is listed with 9 atoms in its primitive cell. On its own mesh of k-points, that structure's gap is zero in r²SCAN."]}, "run_times": {"relaxation_and_ground_state": ["The learned potential PET-MAD, first guess at the structure, which DFT may not use (18 atoms): 11 s on 4 vCPUs (AMD EPYC).", "r²SCAN single point, 3 runs (18 atoms): from 55 s (45 k-points, light settings) to 2.0 min (16 k-points, spin-polarised) on 4 vCPUs (Intel Xeon), summing to 4.8 min.", "r²SCAN single point, 5 runs (spin-polarised, light settings): from 37 s (18 atoms, 45 k-points) to 4.5 min (36 atoms, 36 k-points) on 16 vCPUs (Intel Xeon), summing to 12 min.", "r²SCAN relaxation, 7 runs (spin-polarised): from 63 s (18 atoms, 3×3×3 k-mesh, 4 steps) to 12 min (36 atoms, 30 k-points, 3 steps) on 16 vCPUs (Intel Xeon), summing to 30 min.", "r²SCAN single point with band energies (18 atoms, 108 k-points, bands at 51 k-points, spin-polarised): 2.6 min on 16 vCPUs (Intel Xeon).", "Together these used 12 vCPU-hours."]}}